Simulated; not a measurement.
{"formula": "C5H11O6P", "space_group": "P-1", "property": "effective masses", "method": {"name": "r²SCAN+rVV10 without spin–orbit coupling or phonons, as the bare bands' conductivity masses, averaged over each edge's carriers at 300 K", "program": "The DFT code and BoltzTraP2 26.3.1"}, "notes": ["A carrier's mass is the harmonic mean over directions.", "The distance to the next band is the least at one k-point, among the states within 0.1 eV of the edge.", "Coordinates of k are in the reciprocal axes of the conventional cell.", "The remaining notes are on the crystal's structure and ground state.", "In a crystal of molecules, the gap in r²SCAN+rVV10 was typically 35 to 45% narrower than by G₀W₀ in our tests."], "caution": "Some of these results are doubtful; see the notes after them.", "values": {"electron_mass_mₑ": 1.3, "electron_masses_by_direction_mₑ": {"at 13° from [01−1]": 0.9, "at 24° from [1−1−1]": 1.2, "at 20° from a": 3.3}, "electron_density_of_states_mass_mₑ": 1.5, "effective_density_of_conduction_states_at_300_K_per_cm3": 4.4e+19, "conduction_bottom_at": "Γ", "distance_to_the_next_conduction_band_eV": 0.69, "hole_mass_mₑ": 4.1, "hole_masses_by_direction_mₑ": {"at 9° from [1−11]": 3.1, "at 29° from [110]": 3.3, "at 23° from [1−1−1]": 8.7}, "hole_density_of_states_mass_mₑ": 3.8, "effective_density_of_valence_states_at_300_K_per_cm3": 1.9e+20, "valence_top_at": "zone-boundary point k = (0.5, 0, 0.5)", "distance_to_the_next_valence_band_eV": 0.08}, "structure": {"cell": {"a": 6.725, "b": 6.943, "c": 8.868, "alpha": 89.44, "beta": 77.58, "gamma": 80.36}, "sites": [["C", "2i", 0.0417, 0.3705, 0.248], ["C", "2i", 0.0508, 0.2172, 0.3725], ["C", "2i", 0.181, 0.5272, 0.7406], ["C", "2i", 0.2126, 0.6444, 0.1719], ["C", "2i", 0.3027, 0.167, 0.0641], ["H", "2i", 0.005, 0.7117, 0.5133], ["H", "2i", 0.0746, 0.7469, 0.1608], ["H", "2i", 0.1905, 0.4298, 0.8365], ["H", "2i", 0.2079, 0.1396, 0.3622], ["H", "2i", 0.2397, 0.4479, 0.63], ["H", "2i", 0.2887, 0.5776, 0.0588], ["H", "2i", 0.295, 0.0277, 0.1215], ["H", "2i", 0.3175, 0.7221, 0.2152], ["H", "2i", 0.3408, 0.1395, 0.9399], ["H", "2i", 0.4208, 0.2356, 0.0996], ["H", "2i", 0.4852, 0.8532, 0.4072], ["P", "2i", 0.3097, 0.8474, 0.6434], ["O", "2i", 0.0743, 0.9268, 0.6474], ["O", "2i", 0.1061, 0.2916, 0.0974], ["O", "2i", 0.1663, 0.4996, 0.2837], ["O", "2i", 0.3122, 0.6699, 0.7544], ["O", "2i", 0.4067, 0.0043, 0.6946], ["O", "2i", 0.4121, 0.759, 0.4792]], "relaxed_in": "r²SCAN+rVV10", "starting_structure": "a measured one from the Crystallography Open Database"}, "ground_state": {"method": "r²SCAN+rVV10", "program": "dft", "energy_above_hull_meV_per_atom": 203, "magnetic_order": "none"}, "notes_on_the_results": {"on_the_method": {"known_error": "We have no test on crystals of molecules or on bands as narrow as its holes', whose masses depend strongly on the functional, and whose real carriers often hop as small polarons."}}, "run_times": {"this_property": ["r²SCAN+rVV10 single point with band energies, 5 runs (46 atoms, 24 k-points): from 15 s (bands at 74 k-points) to 25 s (bands at 320 k-points) on 16 vCPUs (AMD EPYC), summing to 1.7 min.", "BoltzTraP2, band interpolation and Boltzmann transport (46 atoms, 5 bands, 560 irreducible k-points): 6 s on 4 vCPUs (AMD EPYC).", "Together these used 28 vCPU-minutes."]}}